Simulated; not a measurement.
{"formula": "Mn5C2", "space_group": "C2/c", "property": "orbital make-up of the electronic states", "method": {"name": "r²SCAN, with Löwdin's projections of the states", "program": "our DFT code", "known_error": "In our tests on 61 crystals, our DFT code and VASP agreed within 0.05 eV on a centre and 1 point on a share nine times in ten, but another choice of orbitals often changes a share by 10 to 60% of itself, and typically moves a centre by 0.1 eV, or by 0.3 for an early metal's d and 0.7 for a metal's p."}, "notes": ["Our DFT code projects the states on free atoms' orbitals, made orthogonal by Löwdin's method, and our own script averages over energy, so counts and shares are approximate.", "A shell's centre is the mean energy of the middle 80% of its filled states, over all its element's atoms, and its marks are the means around their 10% and 90% points. Its count includes its share of the bonds, so a formally empty shell has one too.", "Energies are from the Fermi level, and states are counted down to −12 eV, or −17 for C 2p. A shell may have gaps between its marks, so its centre is a mean and needn't be a level. Weight in a distant band can pull a mark far out, and the centre too.", "Densities of states are of both spins, and are converged to about 5%, except beside narrow peaks and in dips. Those at the Fermi level are averaged over about 0.1 eV, so beside a steep edge they take in its tail.", "The rest of the states lies in shells that aren't named, such as most elements' outer s, or in no orbital, as between the atoms. Most metals' empty p shells aren't projected on, so their neighbours' counts and shares take in part of that weight.", "The remaining notes are on the crystal's structure and ground state.", "r²SCAN can give a metal moments that are too large, or that the real one lacks, and can choose the wrong order.", "r²SCAN's large moments on Mn made several metals' volumes over 5% too large in our tests."], "caution": "The crystal's structure or ground state is in some doubt; see the notes after the results.", "structure": {"cell": {"a": 11.878, "b": 4.714, "c": 5.213, "beta": 97.23}, "sites": [["Mn", "4e", 0, 0.0834, 0.25], ["Mn", "8f", 0.1017, 0.4117, 0.9188], ["Mn", "8f", 0.2082, 0.0835, 0.3123], ["C", "8f", 0.104, 0.186, 0.5817]], "relaxed_in": "r²SCAN", "starting_structure": "a measured one from the Crystallography Open Database"}, "values": {"filled_shells": {"Mn 3d": {"electrons_per_atom": 5.6, "centre_eV": -2.89, "lower_mark_eV": -5.4, "upper_mark_eV": -0.8}, "C 2p": {"electrons_per_atom": 3.6, "centre_eV": -5.01, "lower_mark_eV": -6.9, "upper_mark_eV": -1.9}}, "states_at_the_fermi_level_per_eV_per_atom": 0.37, "mean_states_per_eV_per_atom_in_ranges_from_the_fermi_level": {"−1.5 to 0 eV": 0.66, "−0.3 to 0 eV": 0.42, "0 to 0.3 eV": 0.41, "0 to 1.5 eV": 0.78}, "shares_at_the_fermi_level_percent": {"Mn 3d": 82, "C 2p": 8, "the rest": 10}, "states_at_the_fermi_level_per_eV_per_atom_of_its_element": {"Mn 3d": 0.42, "C 2p": 0.11}}, "ground_state": {"method": "r²SCAN", "program": "our DFT code", "energy_above_hull_meV_per_atom": 78, "magnetic_order": "ferrimagnetic"}, "notes_on_the_results": {"notes": ["Within 1.5 eV of the Fermi level the density of states, per eV and atom and averaged over about 0.1 eV, is highest (1.10) at +1.15 eV. Within 1.5 eV of the Fermi level it is lowest (0.36) at −0.05 eV.", "The remaining notes are on the crystal's structure and ground state.", "Its volume ends 7% larger than in the measured structure from which it began, which is beyond the usual error."]}, "run_times": {"this_property": ["Our DFT code, r²SCAN single point with density of states (14 atoms, 448 k-points, 2,925-point k-mesh for the density of states, spin-polarised): 2.4 min on 16 vCPUs (AMD EPYC)."]}}